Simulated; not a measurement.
{"formula": "Y2Fe2O7", "space_group": "Fd-3m", "property": "magnetic ground state among collinear orders", "method": {"name": "r²SCAN+U (U = 2.5 eV on Fe)", "program": "dft", "known_error": "On oxides and halides with a U in our tests, it told rightly whether a magnet has a net moment or is an antiferromagnet in 158 of 184, missed measured ordered moments by 0.3 μB on average, and gave an order to 10 of 11 that really have none. Its competing phases and elements may have used one too. Put on one zero, their energies agreed within 0.13 meV per atom in nine of ten, but about one magnetic run in fifty ended in another state."}, "notes": ["The moments are spins alone, and a site's is that within a sphere whose radius is about 0.4 of its atom's shortest bond.", "The polarisation is averaged over about 0.1 eV."], "caution": "Some of these results are doubtful; see the notes after them.", "structure": {"origin_choice": 2, "cell": {"a": 10.019}, "sites": [["Y", "16c", 0, 0, 0], ["Fe", "16d", 0.5, 0.5, 0.5], ["O", "8a", 0.125, 0.125, 0.125], ["O", "48f", 0.4192, 0.125, 0.125]], "relaxed_in": "r²SCAN+U (U = 2.5 eV on Fe)", "starting_structure": "a calculated one from the Materials Project"}, "values": {"magnetic_order": "ferromagnetic", "kind_of_order_is_decided_in_this_method": true, "net_moment_μB_per_formula_unit": 8.0, "magnetisation_T": 0.74, "site_moments_μB": {"Fe": 3.61}, "spin_polarisation_at_fermi_level_percent": 100, "whole_band_gap_of_the_insulating_spin_eV": 2.26, "list_of_orders": [{"order": "parallel spins", "energy_meV_per_magnetic_atom": 0}, {"order": "spins opposed in 1/4 of the Fe–Fe pairs at 3.54 Å and half at 6.14 Å", "energy_meV_per_magnetic_atom": 41}, {"order": "spins opposed in 1/3 of the Fe–Fe pairs at 3.54 Å and 2/3 at 6.14 Å", "energy_meV_per_magnetic_atom": 75}, {"order": "spins opposed in 2/3 of the Fe–Fe pairs at 3.54 Å and 1/3 at 6.14 Å", "energy_meV_per_magnetic_atom": 99}]}, "ground_state": {"method": "r²SCAN+U", "program": "dft", "energy_above_hull_meV_per_atom": 33}, "notes_on_the_results": {"notes": ["By their coarse meshes of k-points, the list's energies can be several meV off.", "This is the lowest state found from six collinear starts. The list's distances and energies, per Fe, are from rougher runs with fewer k-points, on the structure relaxed from parallel spins. With the two compared states relaxed and with the full k-points, the best other state lies 26 meV per Fe higher. The list leaves out further states, from +133 up.", "The Fe ions lie on a symmetry axis and, by a rough count from the net moment, may have their d level partly filled, and no run started from a Jahn–Teller distortion that alternates from ion to ion. So r²SCAN+U could have missed a gap that needs such a distortion, or an order of the orbitals or charges.", "The electrons with a U may settle in several states, and this is the lowest that a search found in this cell.", "It is a half-metal, with its gap in the minority spin.", "The crystal comes out as a metal with its U, which suits insulators: a U favours moments, and an order of charges or orbitals that would open a gap can be missed."]}}